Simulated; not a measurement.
{"series": "A molecule breaks one of a surface atom's bonds (the etchant: H₂O₂; the proton's relay: none; the surface: Si(100)-(2×1), with one H on each dimer atom; the site: 1; the atom's end groups: H; the atom's bonds to the solid: 3; the reacting element: Sn; the kind of bond: one to the solid)", "what_changes": "the bond", "about": "These values are gathered from the members' own records, and the series may have further members that aren't given here. A pair of members is compared in the methods that have both. The methods disagree on it if two put it in opposite orders, each by more than any stated margin, and it's otherwise too close to tell if one is within that margin. Signs are counted likewise. A percentage is null where the mean size is within the margin. Agreement between methods doesn't show that they're right.", "quantities": [{"quantity": "the adsorption energy, in eV", "methods_and_checks": [{"for": ["to *Si (a back bond)"], "about": "Plane-wave PAW DFT on slabs in VASP 6.6.1, with no zero-point terms. A learned potential proposed the structures, r²SCAN+rVV10 converged them, and any other method is a single point on those. Where 17 saddles from the same search were set against experiments, mostly for small molecules on silicon and metals, r²SCAN+rVV10's energy from the gas was off by 0.38 eV on average (70% of their mean size), and too low in 16. Against seven measured activation energies of eliminations from silanes, halodisilanes and germanes in the gas, r²SCAN+rVV10 with zero-point terms was off by 0.18 eV on average (8%), and missed our mark on the changes between like reactions (0.28 eV off, or about 100% of their mean size). On those molecules ωB97M-V (7%) and CCSD(T) (5%) met our marks. The highest step of one atom's removal didn't predict the measured activation energies of eight whole etches of Si and SiO₂, and missed our mark. Three of those, all by halogens or their atoms, had a stage for which no path to a stable product was found, and the other five were off by 0.8 eV on average (about 80%). These checks, and any counts of repeated searches, are from calculations in our DFT code, another code. The quickest 26 of 28 steps that were searched afresh in both codes had the same sort of outcome, though in one a search found only a part of the path. Their r²SCAN+rVV10 barriers and other energies differed by a mean 0.018 eV (under 2%), and by at most 0.05 eV but for two reaction energies (0.13 and 0.28 eV), whose searches probably found different products. The other 2 weren't compared. RPBE has no dispersion term, so can put a state that dispersion binds, as it does a large adsorbed molecule, far too high. The methods' agreement is therefore also counted without it."}, {"for": ["to *SiH (a dimer bond)"], "about": "Plane-wave PAW DFT on slabs in VASP 6.6.1, with no zero-point terms. A learned potential proposed the structures, r²SCAN+rVV10 converged them, and any other method is a single point on those. Where 17 saddles from the same search were set against experiments, mostly for small molecules on silicon and metals, r²SCAN+rVV10's energy from the gas was off by 0.38 eV on average (70% of their mean size), and too low in 16. Against seven measured activation energies of eliminations from silanes, halodisilanes and germanes in the gas, r²SCAN+rVV10 with zero-point terms was off by 0.18 eV on average (8%), and missed our mark on the changes between like reactions (0.28 eV off, or about 100% of their mean size). On those molecules ωB97M-V (7%) and CCSD(T) (5%) met our marks. The highest step of one atom's removal didn't predict the measured activation energies of eight whole etches of Si and SiO₂, and missed our mark. Three of those, all by halogens or their atoms, had a stage for which no path to a stable product was found, and the other five were off by 0.8 eV on average (about 80%). These checks, and any counts of repeated searches, are from calculations in our DFT code, another code. The quickest 26 of 28 steps that were searched afresh in both codes had the same sort of outcome, though in one a search found only a part of the path. Their r²SCAN+rVV10 barriers and other energies differed by a mean 0.018 eV (under 2%), and by at most 0.05 eV but for two reaction energies (0.13 and 0.28 eV), whose searches probably found different products. The other 2 weren't compared. RPBE has no dispersion term, so can put a state that dispersion binds, as it does a large adsorbed molecule, far too high. The methods' agreement is therefore also counted without it. A value “on a cluster” is a hybrid's on the slab, corrected to the named method on a cluster that is cut from it, and so isn't independent of that hybrid's."}], "agreement": {"margin": 0.03, "all methods but RPBE and ωB97M-V on a cluster": {"on_each_pair's_order": {"agree": 0, "disagree": 0, "too_close_to_tell": 1}}, "all methods": {"on_each_pair's_order": {"agree": 0, "disagree": 0, "too_close_to_tell": 1}}, "HSE06-D3(BJ) against r²SCAN+rVV10": {"on_each_pair's_order": {"agree": 0, "disagree": 0, "too_close_to_tell": 1}, "mean_difference": 0.05, "mean_absolute_difference_as_percent_of_the_mean_size": 15.2}, "rev-vdW-DF2 against r²SCAN+rVV10": {"on_each_pair's_order": {"agree": 0, "disagree": 0, "too_close_to_tell": 1}, "mean_difference": 0.04, "mean_absolute_difference_as_percent_of_the_mean_size": 12.1}, "RPBE against r²SCAN+rVV10": {"on_each_pair's_order": {"agree": 0, "disagree": 0, "too_close_to_tell": 1}, "mean_difference": 0.455, "mean_absolute_difference_as_percent_of_the_mean_size": 137.9}}}, {"quantity": "the reaction energy, in eV"}]}